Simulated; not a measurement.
{"formula": "ScMn2BC", "space_group": "Cmcm", "property": "Bader charges", "method": {"name": "r²SCAN, with Bader's analysis of the density", "program": "our DFT code", "known_error": "In our tests on over 100 crystals, our DFT code's and VASP's mean charges of an element differed by 0.01 e in the median, and by about 0.3 e at most, in perchlorates, where our DFT code's match a calculation with all the electrons."}, "notes": ["A Bader charge is not an oxidation state: in a salt it's usually smaller, and in an alloy it also counts how the atoms share the space.", "Our own script averages the atoms' charges, and gives any maximum of the density on a bond between two like atoms of a non-metal or metalloid to those atoms.", "Electrons between the atoms, as in an electride, count as an atom's unless the density has a maximum there.", "The remaining notes are on the crystal's structure and ground state.", "r²SCAN can give a metal moments that are too large, or that the real one lacks, and can choose the wrong order."], "caution": "The crystal's structure or ground state is in some doubt; see the notes after the results.", "structure": {"cell": {"a": 3.287, "b": 10.073, "c": 6.575}, "sites": [["Sc", "4c", 0, 0.4586, 0.25], ["Mn", "8f", 0, 0.1764, 0.0627], ["B", "4c", 0, 0.7373, 0.25], ["C", "4a", 0, 0, 0]], "relaxed_in": "r²SCAN", "starting_structure": "a calculated one from the Alexandria database"}, "values": {"mean_charges_e": {"Sc": 1.72, "Mn": 0.46, "B": -1.03, "C": -1.61}, "mean_basin_volumes_Å3": {"Sc": 9.4, "Mn": 10.6, "B": 11.3, "C": 12.5}}, "ground_state": {"method": "r²SCAN", "program": "our DFT code", "energy_above_hull_meV_per_atom": 43, "magnetic_order": "antiferromagnetic", "kind_of_order_is_decided_in_this_method": false}, "notes_on_the_results": {"notes": ["The remaining notes are on the crystal's structure and ground state.", "The magnetic order is undecided, since the lowest states are too close to rank with confidence."]}, "run_times": {"this_property": ["Our DFT code, r²SCAN single point with Bader charges (10 atoms, 864 k-points, spin-polarised): 60 s on 16 vCPUs (AMD EPYC)."]}}